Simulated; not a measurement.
{"series": "Core levels of the products of the adsorption of the compounds MH3 on bare Ir(111)", "what_changes": "the central atom M", "about": "These values are gathered from the members' own records, and the series may have further members that aren't given here. A pair of members is compared in the methods that have both. The methods disagree on it if two put it in opposite orders, each by more than any stated margin, and it's otherwise too close to tell if one is within that margin. Signs are counted likewise. A percentage is null where the mean size is within the margin. Agreement between methods doesn't show that they're right.", "quantities": [{"quantity": "shift of the named atom's line from the free molecule's, in eV", "methods_and_checks": ["Plane-wave PAW DFT in VASP 6.6.1, as the difference of total energies with and without a core hole, corrected on a surface for the hole's periodic images. Each functional takes the same structure, which r²SCAN+rVV10 in our DFT code relaxed, mostly from a learned potential's proposal. Each element's binding energies are tied to one measured line, so the functionals' agreement on their size shows little, and it's their changes between members that test them. The runs have a frozen core, and on our test molecules r²SCAN's 2p shifts of Al, Si, P and S were on average 6 to 7% larger than all-electron PySCF's, by up to 0.6 eV, and some metals' were off by as large a share or more. A small shift whose initial- and final-state parts nearly cancel can be off by a larger one. A member with unlike atoms of an element gives the sort that its note names. Unless the quantity names an element, that atom can be of another element from one member to the next, as the one that binds comes first. Outside metals each face has its own zero, its vacuum level, so a change of binding energy between faces includes that of their potentials, and spectra wouldn't show it as it stands. Members can differ in their site and coverage, and their own records have the known errors."], "members": [{"member": "BH3", "note": "1s of B in BH, bonded to H, and to 3 Ir of the surface; counted from free BH3's B bonded to 3 H; its sort is unchecked against measurements", "r²SCAN": -3.84, "RPBE": -4.08, "PBEsol": -3.8}, {"member": "PH3", "note": "2p3/2 of P in PH2, bonded to 2 H, and to 2 Ir of the surface; counted from free PH3's P bonded to 3 H; its sort is unchecked against measurements", "r²SCAN": -1.54, "RPBE": -1.72, "PBEsol": -1.44}, {"member": "AsH3", "note": "3d5/2 of As, bonded to 3 Ir of the surface; counted from free AsH3's As bonded to 3 H; its sort is unchecked against measurements", "r²SCAN": -2.74, "RPBE": -2.8, "PBEsol": -2.46}], "agreement": {"margin": 0.1, "all methods": {"on_each_member's_sign": {"agree": 3, "disagree": 0}, "on_each_pair's_order": {"agree": 3, "disagree": 0}}, "RPBE against r²SCAN": {"on_each_member's_sign": {"agree": 3, "disagree": 0}, "on_each_pair's_order": {"agree": 3, "disagree": 0}, "mean_difference": -0.16, "mean_absolute_difference_as_percent_of_the_mean_size": 5.9, "mean_absolute_difference_in_changes_between_members_as_percent_of_their_mean_size": 7.8}, "PBEsol against r²SCAN": {"on_each_member's_sign": {"agree": 3, "disagree": 0}, "on_each_pair's_order": {"agree": 3, "disagree": 0}, "mean_difference": 0.14, "mean_absolute_difference_as_percent_of_the_mean_size": 5.2, "mean_absolute_difference_in_changes_between_members_as_percent_of_their_mean_size": 10.4}}}, {"quantity": "shift from the substrate's own line, of a surface atom that the species has changed, in eV", "methods_and_checks": ["Plane-wave PAW DFT in VASP 6.6.1, as the difference of total energies with and without a core hole, corrected on a surface for the hole's periodic images. Each functional takes the same structure, which r²SCAN+rVV10 in our DFT code relaxed, mostly from a learned potential's proposal. Each element's binding energies are tied to one measured line, so the functionals' agreement on their size shows little, and it's their changes between members that test them. The runs have a frozen core, and on our test molecules r²SCAN's 2p shifts of Al, Si, P and S were on average 6 to 7% larger than all-electron PySCF's, by up to 0.6 eV, and some metals' were off by as large a share or more. A small shift whose initial- and final-state parts nearly cancel can be off by a larger one. A member with unlike atoms of an element gives the sort that its note names. Unless the quantity names an element, that atom can be of another element from one member to the next, as the one that binds comes first. Outside metals each face has its own zero, its vacuum level, so a change of binding energy between faces includes that of their potentials, and spectra wouldn't show it as it stands. Members can differ in their site and coverage, and their own records have the known errors."], "members": [{"member": "BH3", "note": "4f7/2 of surface Ir bonded to 9 Ir, and to B of the species; its sort is unchecked against measurements", "r²SCAN": -0.41, "RPBE": -0.41, "PBEsol": -0.41}, {"member": "PH3", "note": "4f7/2 of surface Ir bonded to 9 Ir, and to P of the species; its sort is unchecked against measurements", "r²SCAN": -0.17, "RPBE": -0.18, "PBEsol": -0.19}, {"member": "AsH3", "note": "4f7/2 of surface Ir bonded to 9 Ir, and to As of the species; its sort is unchecked against measurements", "r²SCAN": -0.35, "RPBE": -0.35, "PBEsol": -0.35}], "agreement": {"margin": 0.1, "all methods": {"on_each_member's_sign": {"agree": 3, "disagree": 0}, "on_each_pair's_order": {"agree": 2, "disagree": 0, "too_close_to_tell": 1}}, "RPBE against r²SCAN": {"on_each_member's_sign": {"agree": 3, "disagree": 0}, "on_each_pair's_order": {"agree": 2, "disagree": 0, "too_close_to_tell": 1}, "mean_difference": -0.00333, "mean_absolute_difference_as_percent_of_the_mean_size": 1.1, "mean_absolute_difference_in_changes_between_members_as_percent_of_their_mean_size": 4.2}, "PBEsol against r²SCAN": {"on_each_member's_sign": {"agree": 3, "disagree": 0}, "on_each_pair's_order": {"agree": 2, "disagree": 0, "too_close_to_tell": 1}, "mean_difference": -0.00667, "mean_absolute_difference_as_percent_of_the_mean_size": 2.2, "mean_absolute_difference_in_changes_between_members_as_percent_of_their_mean_size": 8.3}}}]}